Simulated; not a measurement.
{"formula": "YGaAl", "space_group": "Pnma", "property": "plasma frequency and Fermi velocity", "method": {"name": "r²SCAN", "program": "The DFT code and BoltzTraP2 26.3.1", "known_error": "In our tests on 28 metals, its plasma frequencies missed the measured ones by 13% in the median and were mostly too high, most of all in the magnets Fe and FeSn, at 1.7 and 2.6 times the measured."}, "notes": ["BoltzTraP2 interpolated the bands from 966 irreducible k-points. The sums over the Fermi surface are at 300 K, without spin–orbit coupling. The plasma frequency is Drude's, unscreened. All electrons are taken to have one mean free path λ, which isn't calculated. Correlations that make electrons heavier are left out."], "caution": "The crystal's structure or ground state is in some doubt; see the notes after the results.", "values": {"plasma_frequency_eV": 3.37, "rms_fermi_velocity_1e5_m_per_s": 4.0, "resistivity_times_mean_free_path_1e-16_ohm_m2": 18.4, "lowest_plasma_frequency_eV": 2.86, "highest_plasma_frequency_eV": 3.88, "resistivity_times_mean_free_path_along_best_axis_1e-16_ohm_m2": 13.0, "resistivity_times_mean_free_path_along_worst_axis_1e-16_ohm_m2": 27.9}, "structure": {"cell": {"a": 7.03, "b": 4.231, "c": 8.26}, "sites": [["Y", "4c", 0.0098, 0.25, 0.1855], ["Ga", "4c", 0.2849, 0.25, 0.8982], ["Al", "4c", 0.1693, 0.25, 0.5737]], "relaxed_in": "r²SCAN", "starting_structure": "a calculated one from the Alexandria database"}, "ground_state": {"method": "r²SCAN", "program": "dft", "energy_above_hull_meV_per_atom": 28, "magnetic_order": "none"}, "notes_on_the_results": {"notes": ["The plasma frequency is 3.88 eV along a, 3.30 along b and 2.86 along c, with a root mean square of 3.37. On their own k-mesh, these sums have 0.56 states per eV and atom at the Fermi level.", "The resistivity times λ is 13.0 × 10⁻¹⁶ Ω m² along a, 19.9 along b and 27.9 along c, with a harmonic mean of 18.4.", "The remaining notes are on the crystal's structure and ground state.", "Another structure of this formula, one built by analogy with a form of TmGaAl, in space group P-6m2, lies 8 meV per atom below the crystal."]}, "run_times": {"this_property": ["r²SCAN single point with band energies, 7 runs (12 atoms, 200 k-points): from 5 s (bands at 156 k-points) to 29 s (bands at 966 k-points) on 16 vCPUs, summing to 1.9 min.", "BoltzTraP2, band interpolation and Boltzmann transport, 4 runs (12 atoms, 6 bands): from 3 s (156 irreducible k-points) to 7 s (966 irreducible k-points) on 4 vCPUs (Intel Xeon), summing to 19 s.", "Together these used 32 vCPU-minutes."]}}